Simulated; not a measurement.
{"formula": "PrScO3", "space_group": "Pnma", "property": "the gap in a hybrid whose exact exchange follows the crystal's screening at every distance", "method": {"name": "a range-separated dielectric-dependent hybrid, starting from the crystal as relaxed in r²SCAN", "program": "dft", "run_in": "DD-RSH-CAM", "in_general": "DD-RSH-CAM (Chen et al., 2018, Phys. Rev. Materials 2, 073803) has full exact exchange at short range, and at long range a share 1/ε∞, by r²SCAN. Elements beyond Ni bring spin–orbit coupling, except beside some lanthanides. Zero-point motion is omitted. On 37 semiconductors without O or Cu, at measured cells, its mean error was 0.16 eV, and plain HSE06's 0.22. Many oxides' gaps are 0.5 to 1 eV too wide. The DFT code gives the permittivity, the screening and the levels. Our own scripts fit the range, and find the band edges, taking levels between the k-mesh's points from a like hybrid of shorter range.", "caveats": ["Our PAW files hold the 4f electrons of Pr in the core, as those of a trivalent ion, so its 4f moments and levels are left out unless a method treats that shell by name."]}, "notes": ["The DFT code calculated the crystal as relaxed in r²SCAN, with no atom moved, and made its orbitals self-consistent in the dielectric-dependent hybrid DD-RSH-CAM. Here its share of exact exchange falls from 100% at short range to 21.9% at long range, and the rest is PBE's. The share is half way down when two electrons are 0.34 Å apart.", "The 4f electrons of Pr are held in the core, so this is the gap between the other bands, and any 4f level inside it is missed. The hybrid's stated error wasn't measured on such crystals.", "The DFT code can't include spin–orbit coupling with that core."], "values": {"band_gap_by_DD-RSH-CAM_in_eV": 7.38, "excess_of_the_least_direct_gap_over_the_band_gap_by_DD-RSH-CAM_in_eV": 0, "electronic_permittivity_by_r²SCAN": 4.56, "inverse_range_of_the_screening_in_Å⁻¹": 1.42}, "structure": {"cell": {"a": 5.812, "b": 8.054, "c": 5.618}, "sites": [["Pr", "4c", 0.0536, 0.25, 0.4855], ["Sc", "4a", 0, 0, 0], ["O", "4c", 0.4638, 0.25, 0.603], ["O", "8d", 0.2023, 0.5548, 0.7017]], "relaxed_in": "r²SCAN", "starting_structure": "a measured one from the Crystallography Open Database"}, "notes_on_the_results": {"notes": ["The share at long range is the inverse of the electronic permittivity, which by perturbation theory in r²SCAN is 4.56, the mean of the principal values 4.43, 4.60 and 4.66.", "The inverse range, μ = 1.42 Å⁻¹, is fitted to the screening, as calculated at 1080 wavevectors in the random-phase approximation on r²SCAN's bands.", "Band gap in DD-RSH-CAM, without spin–orbit coupling: 7.38 eV, direct, at Γ."]}, "run_times": {"this_calculation": ["r²SCAN DFPT permittivity and Born charges with their ground state (20 atoms, 36 k-points, 144-point k-mesh for the field's response in a reduced basis): 86 s on 16 vCPUs (AMD EPYC).", "RPA@r²SCAN dielectric matrix at one q-point with its ground state (20 atoms, 2 k-points, 1,097 empty bands, 150 eV screening cutoff): 13 s on 16 vCPUs (AMD EPYC).", "DD-RSH-CAM single point (20 atoms, 24 k-points): 33 s on 16 vCPUs (AMD EPYC).", "DD-RSH-CAM's screened stand-in single point with band energies (20 atoms, 24 k-points, bands at 6 k-points): 2.7 min on 16 vCPUs (Intel Xeon).", "Together these used 79 vCPU-minutes."]}}